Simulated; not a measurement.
{"film": "amorphous In–Si–Zn oxide (In:Si:Zn = 3:1:2)", "defect": "one added H", "series": "Added H atoms in amorphous In–Si–Zn oxide (In:Si:Zn = 3:1:2), from site to site", "method": "Plane-wave PAW DFT in our DFT code, at the one k-point (¼, ¼, ¼) and at the film's own fixed lattice. r²SCAN found the structures, with the middle of a smooth cutoff at 330 eV in the searches and then at 540 eV. HSE06, DD-PBE0 and HISS are single points at those structures, at 510 eV. DD-PBE0 has 1/ε∞ = 0.282 of exact exchange, by the film's calculated ε∞, and HISS is a double range-separated hybrid. An even number of electrons was relaxed without spin, and then tested for a lower magnetic state in r²SCAN, but in the hybrids only at saddles with a narrow gap. \"HSE06, relaxed\" is no single point, but has each structure converged again in HSE06. At each charge DFT relaxed starting structures about the site, and for a full shell that stayed there a learned potential proposed more. The lowest form at the site was taken, which needn't be the lowest in the cell. Where hops were searched, it then settled, step by step, into any lower minimum that it reaches with its electrons kept, either over less than 0.2 eV or, if that minimum is no hop away, by a way no higher than its lowest hop. Values are for the settled form unless they say otherwise. H was searched throughout one sphere, of radius 3.5 Å about an O, so its forms lie at different places. At +1 it's a hydroxyl. At −1 it was searched as H⁻ on metal, and separately as a hydroxyl beside two electrons that metals trap within 4.2 Å of the H, and a level takes the lower of those in each method unless it says otherwise. That second search mostly began by drawing two metals together as the O between them made way, or by making room for a lone pair on any Sn, Sb or Ge. It had no learned potential, hops or settling, so how fast its form arises is unknown, and charge 0 wasn't started from it. A hop moves an O or H by over 1.5 Å to another site, or changes what an H is bonded to. It keeps any trapped electrons at every minimum and saddle on its way, and in r²SCAN has a barrier back of at least 0.15 eV. Its barrier is r²SCAN's highest saddle over the start, with no zero-point energy or correction for images. Where it has several, those within 0.1 eV of that one were tested too, and some lower ones, as where its prefactor is large. Its rate adds the waiting time over any of them that lengthens the wait by a quarter or more in some method. An untested one may still be the slowest. A rate is along that one way, and counts no time in any minimum but the start. A hop's end may fall further. A single hop may be undone, so these aren't the activation energies of diffusion. Climbing-image nudged elastic bands (NEBs) ran towards the likeliest neighbouring minima. A saddle was sought at each hump, and any that converged was relaxed down both sides, until saddles, or NEBs with no hump, joined the two ends, or a few rounds had run. The lowest hops found are given, with each sort of end in turn. Rates are from harmonic transition-state theory with quantum modes and no thermal expansion, times Skodje and Truhlar's tunnelling factor for a parabolic barrier. A prefactor is one saddle's rate divided by exp(−barrier/kT), so it includes the zero-point energy, which the barrier leaves out. Every method's rate has r²SCAN's prefactor, in which any other mode within 15 cm⁻¹ of zero counts as 15. The modes are the whole cell's, at the lower cutoff. Structures and charges are r²SCAN's. A metal counts as bonded to O and to H within 2.65 and 2.45 Å for In, 2.15 and 1.95 Å for Si and 2.5 and 2.25 Å for Zn. A bond to O is broken or made if it passes that by 0.15 Å on both sides. Coordinates are in Å from the O, the vacant site, the H or the middle of two H.", "film's_making": "The film is modelled by 6 cubic and periodic cells of 145 atoms, with no surface and no hydrogen of their own. They're fully oxidised (In at +3, Si at +4, Zn at +2), so no cation dopes them, and they have no carriers. A learned potential cooled each from a melt, at 30 K/ps from 1,900 to 700 K, at no pressure. Its cations began mixed at random, and cells so small can't show whether they would separate. r²SCAN relaxed the cells to zero pressure, though a cube keeps a shear stress, mostly of 1 to 2 GPa, and aged them: it put a vacancy (neutral, and +2) or a proton at each O, or a hydride beside each metal atom, relaxed, undid that and relaxed again, and kept forms that were over 0.04 eV lower with no O–O or metal–metal bond. A wider search can still find lower ones. A sputtered or ALD film isn't made so, and its structure may differ.", "known_errors": "A random sample of defects was repeated, across some tens of amorphous oxides of In or Sn with various other cations. At the same structures, 55 r²SCAN barriers differed in VASP by 0.04 eV (root mean square; 5% of their mean). Against the RPA at the same structures, 227 barriers differed by 14% of their mean in r²SCAN, 8% in HSE06, 7% in DD-PBE0 and 18% in HISS (root mean squares). On average r²SCAN's were 7% lower, and HISS's 7% higher. The following tests are of the same methods in amorphous In–Ga–Zn oxides, and not in this film. At 34 sites r²SCAN's search was repeated with twice the effort and another seed. Of their 50 lowest barriers, 37 stayed within 0.05 eV. The rest moved by a median of 24%, and three several-fold, mostly as the defect began in another form. At the full cutoff and with opposite finite differences, 12 hops' r²SCAN prefactors moved by 0.08 of a decade (root mean square; 20%), but the harmonic approximation itself wasn't tested. Converged again in cells eight times as large, in r²SCAN at the lower cutoff, 61 barriers moved by 0.10 eV (root mean square; 12% of their mean), and most where the defect rearranges the film widely. Nine more had saddles whose filled level lay over r²SCAN's conduction edge or within 0.3 eV of it, and at least four of those ionised. Even with their electrons kept at the defect, the nine fell by 25% on average (17% in HSE06 at those structures), and two by over 75%. ", "lab_check": "Nothing that this method gives for defects in this film has been checked against measurements. Against six measured amorphous oxides with Sn or Mg, HSE06's gaps were on average 31% too narrow, and HISS's and DD-PBE0's 12 and 15% off (root mean squares). What follows is of the same method in oxides of In, Ga and Zn alone. We found no measurement of single hops in a film, or of H⁻'s, so only H⁺'s long-range diffusion was tested. For H⁺ in crystalline In₂O₃, HSE06's diffusivity at 450 °C was 6 times the measured one, within our bar of 30 times, but its activation energy was 44% (0.21 eV) too high, which misses our bar of 25%. In amorphous InGaZnO₄, HSE06's diffusivity (a geometric mean of eight cells) was off from four measured ones by a factor of 12 (from the logarithms' root mean square), within the bar of 30, being about 12 times too low at 100 °C and 19 times too high at 400. Its activation energy was 54% (0.44 eV) over the slope through those four, which misses the bar of 25%, and the other methods' were 46 to 68% over. The search was widened after the first comparison, in which HSE06 had a factor of 14 and 61%. The four are from one study, by way of a later paper's figure, of films rich in H whose ratio we took to be 1:1:1, and don't lie on one line: deuterium's slope up to 200 °C is 0.89 eV, and H's from 300 °C is 1.29. In crystalline ZnO, where we set no bar as measured slopes disagree, HSE06's diffusivity at 300 °C was about 85 times two measured ones, which traps may lower. Models of films' anneals and transistors' drift that were built on like calculations have missed their tests against measurements.", "cell": {"atoms": "In30 Si10 Zn20 O85", "side_Å": 12.18, "film's_density_g/cm³": 5.81}, "site": "cell 6, site 79, an O that was chosen at random, apart from its cell's others", "charges": [{"charge": "+1", "start": {"hydrogen_is": "a hydroxyl", "hydrogen": [{"nearest_O_Å": 0.987, "next_O_Å": 1.78, "between_those_O_Å": 2.61, "nearest_O's_metals": "In at 2.11 Å (6 O), In at 2.15 Å (6 O), In at 2.54 Å (6 O)", "Bader_charge_e": 0.62}]}, "search": "17 relaxations at neighbouring places, 33 NEBs and 32 saddles", "hops": [{"hop": "the proton moves to another O", "saddles_on_the_way": 2, "H_moves_Å": [2.91], "film's_change": {"furthest_move": "O by 0.64 Å", "move_over_0.5_Å": "2 O and 1 In", "bonds_broken": "2 In–O and 2 Zn–O", "bonds_made": "3 In–O"}, "saddle": {"its_unstable_mode_moves_most": "H", "hydrogen": [{"nearest_O_Å": 1.187, "next_O_Å": 1.26, "between_those_O_Å": 2.41, "nearest_O's_metals": "In at 2.13 Å (6 O), In at 2.19 Å (5 O), In at 2.26 Å (6 O)", "Bader_charge_e": 0.61}], "atoms_within_3.5_Å_of_the_moving_H_xyz": "H 0.00 0.00 0.00; O -0.20 -0.47 1.07; O 0.63 0.40 -1.01; In 1.83 -1.01 0.25; In -1.36 1.18 1.76; O -2.45 0.96 -0.28; In -1.09 1.80 -1.66; O 0.33 -2.31 -1.43; O -0.60 2.65 0.34; Zn 0.28 -0.91 -2.78; Zn 2.02 1.63 -1.76; O 2.88 0.55 1.16; In -0.36 -1.89 2.73; O 1.43 -2.64 1.55; Zn 2.02 2.19 1.80", "imaginary_wavenumber_cm⁻¹": 946}, "end": {"hydrogen_is": "a hydroxyl", "hydrogen": [{"nearest_O_Å": 0.975, "next_O_Å": 1.87, "between_those_O_Å": 2.66, "nearest_O's_metals": "Zn at 1.96 Å (4 O), In at 2.20 Å (6 O), In at 2.40 Å (7 O)", "Bader_charge_e": 0.58}]}, "end_over_the_start_eV": {"r²SCAN": 0.04, "HSE06": 0.14, "DD-PBE0": 0.15, "HISS": 0.21, "HSE06, relaxed": 0.13}, "barrier_eV": {"r²SCAN": 0.78, "HSE06": 0.84, "DD-PBE0": 0.86, "HISS": 0.95, "HSE06, relaxed": 0.84}, "barrier's_range_across_methods": {"eV": 0.18, "percent_of_their_mean": 21}, "zero-point_change_eV": -0.15, "rates": {"100 °C": {"prefactor_THz": 1300.0, "log10_of_the_rate_per_second": {"r²SCAN": 4.6, "HSE06": 3.8, "DD-PBE0": 3.5, "HISS": 2.2, "HSE06, relaxed": 3.8}, "range_in_decades": 2.4, "H's_rate_over_D's": 4.9}, "250 °C": {"prefactor_THz": 330.0, "log10_of_the_rate_per_second": {"r²SCAN": 7.0, "HSE06": 6.4, "DD-PBE0": 6.2, "HISS": 5.3, "HSE06, relaxed": 6.4}, "range_in_decades": 1.7, "H's_rate_over_D's": 3.0}, "400 °C": {"prefactor_THz": 160.0, "log10_of_the_rate_per_second": {"r²SCAN": 8.4, "HSE06": 7.9, "DD-PBE0": 7.8, "HISS": 7.1, "HSE06, relaxed": 7.9}, "range_in_decades": 1.3, "H's_rate_over_D's": 2.4}}}, {"hop": "the proton moves to another O", "saddles_on_the_way": 2, "H_moves_Å": [3.38], "film's_change": {"furthest_move": "O by 0.49 Å", "bonds_broken": "2 In–O and 1 Zn–O"}, "saddle": {"its_unstable_mode_moves_most": "H", "hydrogen": [{"nearest_O_Å": 0.992, "next_O_Å": 1.91, "between_those_O_Å": 2.77, "nearest_O's_metals": "Si at 1.71 Å (4 O), Zn at 2.22 Å (4 O), In at 2.24 Å (5 O)", "Bader_charge_e": 0.64}], "atoms_within_3.5_Å_of_the_moving_H_xyz": "H 0.00 0.00 0.00; O -0.58 0.72 -0.36; O 0.15 -1.90 0.17; O 1.76 -0.14 0.84; Si -0.71 0.82 -2.06; In 1.73 -1.30 -1.08; In -2.27 0.17 0.99; O 0.07 -0.47 -2.54; Zn 0.40 2.71 -0.31; O -0.97 -0.73 2.65; Si 2.36 1.30 1.23; O -1.50 1.91 1.70; In 1.00 -1.71 2.23; O 0.15 2.21 -2.22; O 2.26 2.25 -0.09; O -2.98 -1.37 -0.24; O -2.27 1.01 -2.35; O 1.43 1.98 2.44", "imaginary_wavenumber_cm⁻¹": 320}, "end": {"hydrogen_is": "a hydroxyl", "hydrogen": [{"nearest_O_Å": 1.013, "next_O_Å": 1.56, "between_those_O_Å": 2.56, "nearest_O's_metals": "Si at 1.67 Å (4 O), In at 2.43 Å (6 O), In at 2.44 Å (6 O)", "Bader_charge_e": 0.64}]}, "end_over_the_start_eV": {"r²SCAN": 0.81, "HSE06": 0.84, "DD-PBE0": 0.87, "HISS": 0.96, "HSE06, relaxed": 0.83}, "barrier_eV": {"r²SCAN": 1.07, "HSE06": 1.1, "DD-PBE0": 1.11, "HISS": 1.17, "HSE06, relaxed": 1.09}, "barrier's_range_across_methods": {"eV": 0.1, "percent_of_their_mean": 9}, "zero-point_change_eV": -0.04, "rates": {"100 °C": {"prefactor_THz": 59.0, "log10_of_the_rate_per_second": {"r²SCAN": -0.6, "HSE06": -1.1, "DD-PBE0": -1.3, "HISS": -2.0, "HSE06, relaxed": -1.0}, "range_in_decades": 1.4, "H's_rate_over_D's": 1.4}, "250 °C": {"prefactor_THz": 52.0, "log10_of_the_rate_per_second": {"r²SCAN": 3.4, "HSE06": 3.1, "DD-PBE0": 3.0, "HISS": 2.4, "HSE06, relaxed": 3.2}, "range_in_decades": 1.0, "H's_rate_over_D's": 1.3}, "400 °C": {"prefactor_THz": 49.0, "log10_of_the_rate_per_second": {"r²SCAN": 5.7, "HSE06": 5.5, "DD-PBE0": 5.3, "HISS": 4.9, "HSE06, relaxed": 5.5}, "range_in_decades": 0.8, "H's_rate_over_D's": 1.3}}}, {"hop": "the proton moves to another O", "saddles_on_the_way": 2, "at_the_highest": "H turns on its O", "H_moves_Å": [3.1], "film's_change": {"furthest_move": "O by 0.58 Å", "move_over_0.5_Å": "1 O", "bonds_broken": "1 In–O"}, "saddle": {"its_unstable_mode_moves_most": "H", "hydrogen": [{"nearest_O_Å": 0.975, "next_O_Å": 2.07, "between_those_O_Å": 2.69, "nearest_O's_metals": "In at 2.17 Å (6 O), In at 2.21 Å (5 O), In at 2.39 Å (6 O)", "Bader_charge_e": 0.56}], "atoms_within_3.5_Å_of_the_moving_H_xyz": "H 0.00 0.00 0.00; O -0.59 -0.73 0.27; O 0.57 0.15 -1.99; In 1.44 -1.37 -0.81; In -1.85 0.91 0.92; O 2.45 0.19 0.27; O -0.94 2.31 -0.52; O -0.06 1.74 2.01; Zn 1.66 1.88 0.89; In -0.67 -2.19 1.92; In -1.23 1.33 -2.47; O -2.82 0.71 -1.15; O 1.03 -2.93 0.60; O -1.62 -0.40 2.73; Zn 0.19 0.44 3.37; O 0.01 -2.61 -2.31", "imaginary_wavenumber_cm⁻¹": 542}, "end": {"hydrogen_is": "a hydroxyl", "hydrogen": [{"nearest_O_Å": 0.974, "next_O_Å": 2.15, "between_those_O_Å": 2.8, "nearest_O's_metals": "In at 2.18 Å (6 O), In at 2.19 Å (5 O), In at 2.21 Å (6 O)", "Bader_charge_e": 0.57}]}, "end_over_the_start_eV": {"r²SCAN": 0.63, "HSE06": 0.62, "DD-PBE0": 0.61, "HISS": 0.62, "HSE06, relaxed": 0.63}, "barrier_eV": {"r²SCAN": 1.07, "HSE06": 1.09, "DD-PBE0": 1.09, "HISS": 1.13, "HSE06, relaxed": 1.1}, "barrier's_range_across_methods": {"eV": 0.07, "percent_of_their_mean": 6}, "zero-point_change_eV": -0.03, "rates": {"100 °C": {"prefactor_THz": 43.0, "log10_of_the_rate_per_second": {"r²SCAN": -0.8, "HSE06": -1.1, "DD-PBE0": -1.1, "HISS": -1.7, "HSE06, relaxed": -1.2}, "range_in_decades": 0.9, "H's_rate_over_D's": 1.5}, "250 °C": {"prefactor_THz": 40.0, "log10_of_the_rate_per_second": {"r²SCAN": 3.3, "HSE06": 3.1, "DD-PBE0": 3.1, "HISS": 2.7, "HSE06, relaxed": 3.0}, "range_in_decades": 0.6, "H's_rate_over_D's": 1.4}, "400 °C": {"prefactor_THz": 40.0, "log10_of_the_rate_per_second": {"r²SCAN": 5.6, "HSE06": 5.4, "DD-PBE0": 5.4, "HISS": 5.1, "HSE06, relaxed": 5.4}, "range_in_decades": 0.5, "H's_rate_over_D's": 1.4}}}]}, {"charge": "−1", "start": {"hydrogen_is": "H on metal", "hydrogen": [{"nearest_O_Å": 2.482, "its_metals": "In at 1.83 Å (5 O), Zn at 1.85 Å (4 O)", "Bader_charge_e": -0.45}]}, "search": "22 relaxations at neighbouring places, 12 NEBs and 21 saddles", "ionising": "It can give electrons to the conduction band, as it becomes a hydroxyl. In r²SCAN the lowest such way found has its top 1.05 eV over the start. That is only an upper bound, and has no rate, since the band lies well over its true edge at this k-point.", "hops": [{"hop": "H moves among the metals", "saddles_on_the_way": 1, "H_moves_Å": [2.71], "film's_change": {"furthest_move": "O by 1.62 Å", "move_over_0.5_Å": "8 O, 2 Zn, 1 In and 1 Si", "bonds_broken": "5 In–O and 4 Zn–O", "bonds_made": "7 In–O and 5 Zn–O"}, "saddle": {"its_unstable_mode_moves_most": "H", "hydrogen": [{"nearest_O_Å": 2.259, "its_metals": "In at 1.88 Å (5 O), Zn at 1.99 Å (4 O)", "Bader_charge_e": -0.43}], "atoms_within_3.5_Å_of_the_moving_H_xyz": "H 0.00 0.00 0.00; In 0.72 -1.48 -0.91; Zn 1.39 0.82 1.18; O 1.58 -1.12 1.16; O -1.76 1.45 0.52; O -0.50 -0.25 -2.32; O 1.51 2.22 -0.14; Si -2.66 0.10 0.72; In 1.10 1.45 -2.08; In -0.31 -1.99 2.08; O -2.01 -0.37 2.17; O 2.30 -0.33 -1.90; O -0.42 -2.98 0.17; O -2.82 -1.19 -0.19; O 0.35 1.24 2.84; Zn -1.53 1.57 2.62", "imaginary_wavenumber_cm⁻¹": 85}, "end": {"hydrogen_is": "H on metal", "hydrogen": [{"nearest_O_Å": 2.513, "its_metals": "In at 1.83 Å (5 O), In at 2.10 Å (5 O)", "Bader_charge_e": -0.45}]}, "end_over_the_start_eV": {"r²SCAN": -0.33, "HSE06": -0.29, "DD-PBE0": -0.3, "HISS": -0.3}, "barrier_eV": {"r²SCAN": 0.9, "HSE06": 0.9, "DD-PBE0": 0.92, "HISS": 1.01, "HSE06, relaxed": 0.92}, "barrier's_range_across_methods": {"eV": 0.11, "percent_of_their_mean": 12}, "zero-point_change_eV": -0.04, "rates": {"100 °C": {"prefactor_THz": 37.0, "log10_of_the_rate_per_second": {"r²SCAN": 1.4, "HSE06": 1.4, "DD-PBE0": 1.2, "HISS": -0.1, "HSE06, relaxed": 1.2}, "range_in_decades": 1.5, "H's_rate_over_D's": 1.2}, "250 °C": {"prefactor_THz": 31.0, "log10_of_the_rate_per_second": {"r²SCAN": 4.8, "HSE06": 4.8, "DD-PBE0": 4.7, "HISS": 3.7, "HSE06, relaxed": 4.7}, "range_in_decades": 1.1, "H's_rate_over_D's": 1.1}, "400 °C": {"prefactor_THz": 29.0, "log10_of_the_rate_per_second": {"r²SCAN": 6.7, "HSE06": 6.7, "DD-PBE0": 6.6, "HISS": 5.9, "HSE06, relaxed": 6.6}, "range_in_decades": 0.9, "H's_rate_over_D's": 1.1}}, "notes": ["At the end, relaxing in HSE06 led to another structure, with a move of 0.7 Å, so that has no value."]}, {"hop": "H moves among the metals", "saddles_on_the_way": 1, "H_moves_Å": [4.91], "film's_change": {"furthest_move": "O by 1.56 Å", "move_over_0.5_Å": "6 O, 1 In, 1 Si and 1 Zn", "bonds_broken": "7 In–O and 1 Zn–O", "bonds_made": "7 In–O and 2 Zn–O"}, "saddle": {"its_unstable_mode_moves_most": "H", "hydrogen": [{"nearest_O_Å": 2.151, "its_metals": "In at 1.67 Å (4 O), Zn at 1.98 Å (5 O)", "Bader_charge_e": -0.29}], "atoms_within_3.5_Å_of_the_moving_H_xyz": "H 0.00 0.00 0.00; In 1.18 0.33 1.12; Zn -0.60 -0.61 -1.79; O -1.36 1.15 -1.20; O 1.39 -0.95 -1.53; O -1.35 -2.03 -0.49; O -0.76 2.14 1.23; O -0.57 -0.38 2.50; Si -1.21 2.46 -0.31; In -1.68 -1.87 1.61; O 2.91 1.37 -0.13; Zn 2.33 -2.24 -0.40; O 2.86 -0.93 1.26; In 2.48 0.71 -2.14", "imaginary_wavenumber_cm⁻¹": 135}, "end": {"hydrogen_is": "H on metal", "hydrogen": [{"nearest_O_Å": 2.391, "its_metals": "In at 1.92 Å (5 O), In at 2.05 Å (4 O), Zn at 2.19 Å (5 O)", "Bader_charge_e": -0.49}]}, "end_over_the_start_eV": {"r²SCAN": 0.06, "HSE06": 0.02, "DD-PBE0": 0.01, "HISS": -0.01, "HSE06, relaxed": 0.05}, "barrier_eV": {"r²SCAN": 1.01, "HSE06": 0.93, "DD-PBE0": 0.93, "HISS": 0.93, "HSE06, relaxed": 0.95}, "barrier's_range_across_methods": {"eV": 0.08, "percent_of_their_mean": 8}, "zero-point_change_eV": 0.0, "rates": {"100 °C": {"prefactor_THz": 9.3, "log10_of_the_rate_per_second": {"r²SCAN": -0.6, "HSE06": 0.4, "DD-PBE0": 0.4, "HISS": 0.4, "HSE06, relaxed": 0.1}, "range_in_decades": 1.0, "H's_rate_over_D's": 1.0}, "250 °C": {"prefactor_THz": 11.0, "log10_of_the_rate_per_second": {"r²SCAN": 3.3, "HSE06": 4.1, "DD-PBE0": 4.1, "HISS": 4.1, "HSE06, relaxed": 3.9}, "range_in_decades": 0.7, "H's_rate_over_D's": 1.0}, "400 °C": {"prefactor_THz": 12.0, "log10_of_the_rate_per_second": {"r²SCAN": 5.5, "HSE06": 6.1, "DD-PBE0": 6.1, "HISS": 6.1, "HSE06, relaxed": 6.0}, "range_in_decades": 0.6, "H's_rate_over_D's": 1.1}}}]}], "note_on_the_runs": "A run of rough relaxations has up to four, with the time of all and the steps of the longest.", "run_times": ["rough r²SCAN relaxations of a search, in our DFT code, 11 runs (146 atoms): 172 to 805 s each on 4 vCPUs (AMD EPYC, Intel Xeon).", "rough r²SCAN bands, with their saddles and descents, in our DFT code, 45 runs (146 atoms): 123 to 3,972 s each on 4 vCPUs (AMD EPYC, Intel Xeon).", "r²SCAN saddle search and single point, in our DFT code, 6 runs (146 atoms): 351 to 860 s each on 8 vCPUs (Intel Xeon).", "single points in HSE06, DD-PBE0, HISS, with the search for lower states, in our DFT code, 5 runs (146 atoms): 34 to 72 s each on one H100.", "HSE06 saddle search and single point, in our DFT code (146 atoms): 29 s on one H100.", "r²SCAN relaxation and single point, in our DFT code, 5 runs (146 atoms): 155 to 539 s each on 8 vCPUs (AMD EPYC, Intel Xeon).", "single points in HSE06, DD-PBE0, HISS, with the search for lower states, in our DFT code, 5 runs (146 atoms): 482 to 1,422 s each on 16 vCPUs (AMD EPYC, Intel Xeon).", "HSE06 relaxation and single point, in our DFT code, 3 runs (146 atoms): 275 to 553 s each on 16 vCPUs (AMD EPYC, Intel Xeon).", "the whole cell's rough r²SCAN force constants, by finite differences, in our DFT code, 6 runs (146 atoms): 1,924 to 6,032 s each on 16 vCPUs (AMD EPYC, Intel Xeon).", "HSE06 saddle search and single point, in our DFT code, 4 runs (146 atoms): 431 to 566 s each on 16 vCPUs (AMD EPYC, Intel Xeon).", "HSE06 relaxation and single point, in our DFT code, 2 runs (146 atoms): 21 to 25 s each on one H100.", "the whole cell's rough r²SCAN force constants, by finite differences, in our DFT code (146 atoms): 174 s on one H100."]}